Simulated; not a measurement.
{"formula": "La3Ag2", "space_group": "I4/mmm", "property": "orbital make-up of the electronic states", "method": {"name": "r²SCAN, with Löwdin's projections of the states", "program": "our DFT code", "known_error": "In our tests on 61 crystals, our DFT code and VASP agreed within 0.05 eV on a centre and 1 point on a share nine times in ten, but another choice of orbitals often changes a share by 10 to 60% of itself, and typically moves a centre by 0.1 eV, or by 0.3 for an early metal's d and 0.7 for a metal's p."}, "notes": ["Our DFT code projects the states on free atoms' orbitals, made orthogonal by Löwdin's method, and our own script averages over energy, so counts and shares are approximate.", "A shell's centre is the mean energy of the middle 80% of its filled states, over all its element's atoms, and its marks are the means around their 10% and 90% points. Its count includes its share of the bonds, so a formally empty shell has one too.", "Energies are from the Fermi level, and states are counted down to −12 eV, or −17 for La 5d. A shell may have gaps between its marks, so its centre is a mean and needn't be a level. Weight in a distant band can pull a mark far out, and the centre too.", "Densities of states are of both spins, and are converged to about 5%, except beside narrow peaks and in dips. Those at the Fermi level are averaged over about 0.1 eV, so beside a steep edge they take in its tail.", "The rest of the states lies in shells that aren't named, such as most elements' outer s, or in no orbital, as between the atoms. Most metals' empty p shells aren't projected on, so their neighbours' counts and shares take in part of that weight.", "The d shell of La is wide enough to take in part of the neighbours' states, so its weight in the filled states and at the Fermi level can be too high.", "The f shell of La is empty in the free atom, so its count is mixed in from other states, and its weight in the filled states and at the Fermi level depends much on the projection.", "The remaining notes are on the crystal's structure and ground state.", "r²SCAN can give a metal moments that are too large, or that the real one lacks, and can choose the wrong order."], "structure": {"cell": {"a": 3.835, "c": 20.441}, "sites": [["La", "2a", 0, 0, 0], ["La", "4e", 0, 0, 0.1836], ["Ag", "4e", 0, 0, 0.4058]], "relaxed_in": "r²SCAN", "starting_structure": "a calculated one from the Alexandria database"}, "values": {"filled_shells": {"La 5d": {"electrons_per_atom": 2.3, "centre_eV": -1.34, "lower_mark_eV": -4.1, "upper_mark_eV": -0.2}, "La 4f": {"electrons_per_atom": 0.1, "centre_eV": -1.16, "lower_mark_eV": -4.7, "upper_mark_eV": -0.1}, "Ag 4d": {"electrons_per_atom": 9.7, "centre_eV": -5.05, "lower_mark_eV": -5.3, "upper_mark_eV": -4.8}}, "states_at_the_fermi_level_per_eV_per_atom": 0.95, "mean_states_per_eV_per_atom_in_ranges_from_the_fermi_level": {"−1.5 to 0 eV": 0.84, "−0.3 to 0 eV": 0.88, "0 to 0.3 eV": 1.1, "0 to 1.5 eV": 1.46}, "shares_at_the_fermi_level_percent": {"La 5d": 72, "La 4f": 8, "Ag 4d": 3, "the rest": 17}, "states_at_the_fermi_level_per_eV_per_atom_of_its_element": {"La 5d": 1.14, "La 4f": 0.12, "Ag 4d": 0.071}}, "ground_state": {"method": "r²SCAN", "program": "our DFT code", "energy_above_hull_meV_per_atom": 7, "magnetic_order": "antiferromagnetic"}, "notes_on_the_results": {"notes": ["Within 1.5 eV of the Fermi level the density of states, per eV and atom and averaged over about 0.1 eV, is highest (3.93) at the upper end of that range. Within 1.5 eV of the Fermi level it is lowest (0.49) at −1.45 eV."]}, "run_times": {"this_property": ["Our DFT code, r²SCAN single point with density of states (10 atoms, 243 k-points, 1,156-point k-mesh for the density of states, spin-polarised): 43 s on 16 vCPUs (AMD EPYC)."]}}